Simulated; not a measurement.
{"formula": "RbAuUSe2S", "space_group": "C2/m", "property": "a calculation that gave no result", "of": {"calculation": "the analysis of the shells"}, "method": {"name": "the analysis of the shells, for the crystal as relaxed in r²SCAN+rVV10", "program": "dft"}, "notes": ["The remaining notes are on the crystal's structure and ground state.", "A partly filled 5f shell has several states in r²SCAN, and a calculation can end in one that is up to 0.1 eV per atom above the lowest, with another gap and another ranking of the magnetic orders.", "The ground state's moments on uranium are the spins alone, without the orbital moments that spin–orbit coupling brings. The real moments on uranium, and their order, may be quite different, or they may vanish.", "r²SCAN puts the filled 5f levels of uranium too high and the empty ones too low, so the real gap may be much wider than r²SCAN's.", "With spin–orbit coupling a gap in r²SCAN+rVV10 is usually too narrow, so it needn't be nearer the real one than the gap without.", "r²SCAN+rVV10 can choose the wrong magnetic order, or give one to a crystal that really has none."], "caution": "The crystal's structure or ground state is in some doubt; see the notes after the results.", "structure": {"cell": {"a": 14.837, "b": 4.139, "c": 10.683, "beta": 90.75}, "sites": [["Rb", "4i", 0.2495, 0, 0.2671], ["Au", "4i", 0.4535, 0, 0.75], ["U", "2a", 0, 0, 0], ["U", "2c", 0, 0, 0.5], ["Se", "4i", 0.0689, 0, 0.7504], ["Se", "4i", 0.368, 0, 0.9537], ["S", "4i", 0.3818, 0, 0.542]], "relaxed_in": "r²SCAN+rVV10", "starting_structure": "a calculated one from the Open Quantum Materials Database"}, "ground_state": {"method": "r²SCAN+rVV10", "program": "dft", "energy_above_hull_meV_per_atom": 6, "magnetic_order": "antiferromagnetic"}, "notes_on_the_results": {"notes": ["The DFT code has no result, since this run didn't finish.", "The remaining notes are on the crystal's structure and ground state.", "In its magnetic order, a distortion shifts atoms by up to 0.02 Å, which is averaged out in the structure that is given.", "The ground state's band edges weren't searched for again with spin–orbit coupling, so its gap with that may be too wide."]}, "run_times": {"this_calculation": ["r²SCAN+rVV10 single point with density of states, with its SCF unconverged (48 atoms, 36 k-points, 175-point k-mesh for the density of states, spin-polarised): 54 min on 16 vCPUs (Intel Xeon).", "r²SCAN+rVV10 single point with density of states, with its SCF unconverged, 2 runs (48 atoms, 96 k-points, 175-point k-mesh for the density of states, spin-polarised): 70 min to 3.7 h each on 32 vCPUs.", "r²SCAN+rVV10 single point with density of states (48 atoms, 36 k-points, 175-point k-mesh for the density of states, spin-polarised): 64 min on 32 vCPUs (AMD EPYC).", "r²SCAN+rVV10 single point with density of states, out of memory (48 atoms, 96 k-points, 175-point k-mesh for the density of states, spin-polarised): 3 s on 32 vCPUs (Intel Xeon).", "Together these used 206 vCPU-hours."]}}